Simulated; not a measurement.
{"property": "binding of a point defect to a dislocation", "host": "SiC", "host_structure": "4H", "dislocation": "Frank partial of vacancy type", "burgers_vector": "1/4[0001], 2.52 Å long", "line": "⟨11-20⟩", "fault_plane": "(0001)", "core": "Si core", "form": "a bonding that a classical potential proposed, split or spread over 6 Å", "defect": "Si in place of C", "series": ["Substitutes for C, and its vacancy, at the Frank partial of vacancy type (Si core) in 4H-SiC, by defect", "Si in place of C at the dislocations of 4H-SiC, by dislocation"], "definition": "The defect's energy in the perfect crystal less that at its best place found at the core, each over the same cell without it, so that a positive value means attraction. The defect is defined by the atoms added and removed, and may take any shape. The main value has the Fermi level at the middle of each method's own gap, and on each side the charge that HSE06 makes stable there, among those found. The cores' own bands keep their filling.", "cell": "A periodic cell of 720 atoms, 12.3 Å long along the line, has two straight dislocations of opposite sign, joined by a ribbon of Frank stacking fault. Each lies 16 Å from the nearest other, and the cell was strained to cancel its mean stress, except along the line. The two cores are chemically unlike. One dislocation takes the defect.", "method": "Plane-wave PAW DFT in our DFT code, at 0 K, with no vibrations or spin–orbit coupling. Every run has a cutoff of 330 eV (the middle of its fade, and below the program's default for many elements) and Gaussian smearing of 0.01 eV. r²SCAN relaxed the structures, at its own lattice. The values in HSE06 and a dielectric-dependent r²SCAN hybrid (15.1% exact exchange, which is 1/ε∞ in r²SCAN) are single points on those. Each supercell's energy follows our DFT code's search for lower electronic states, magnetic ones included. The reference is a perfect supercell of 768 atoms with the same length along the line. Forces are under 0.02 eV/Å, at the k-point (¼, ¼, ¼). Charged cells have Kumagai and Oba's correction, with r²SCAN's static permittivity (a mean of 10.0), and the two cells are aligned by the potential at the atoms farthest from the cores. A charge counts only where our own test finds its carriers bound to the defect, and not spread through the cell or along a core. A carrier that only a hybrid's own relaxation would trap is missed.", "search": "At the core the learned potential PET-MAD made 56 relaxations, from unlike sites and from random leaps. At each charge of the main search another learned potential relaxed 36 starts. DFT relaxed 20 structures: the lowest of those and some sites picked for their strain or bonding, and at other charges its own lowest and some with a bond opened. The perfect crystal was searched likewise, with 10 in DFT.", "known_errors": "This kind of calculation missed its small check against measurements. In Si, r²SCAN binds neutral O 44% and neutral B 90% more strongly than measured, and neutral Au 53% more weakly, though measurements average over sites. A weaker check of sites, mostly against images of nitride alloys, passed with 9 of 10: in eight cases in GaN, AlN and diamond (four from one experiment) r²SCAN puts the solute on the observed side of the core, as its size alone would, and in GaN it picks the dislocation that gathers more Al, but not the one that gathers more Mg. Binding energies in other hosts, and the charge levels, are unchecked. In 15 repeats, a cell with 1.8 times the atoms changed r²SCAN's binding by 0.025 eV (3%) on average, and by up to 0.08 eV (20%) for a charged dopant in GaAs. In 5, a longer line changed it by 0.016 eV (1%) on average. In 29 random cases, two searches from different seeds, one twice as wide and neither with exchanges of atoms, gave main values within 0.05 eV in 25. For a vacancy and an interstitial in SiC they differed by 0.6 and 0.7 eV (19 and 66%). In 6 cases the energy at some charge differed by over 0.1 eV, so the other charges and the levels are less sure. On 67 bindings in 14 semiconductors, r²SCAN in VASP differed by 0.024 eV (2%) on average, and at most by 0.18 eV (43%), for Cu in InP. That leaves out five in which VASP ended in another spin state, and those in which it gave no value. In 58 tests of r²SCAN, PBEsol and RPBE on small cells, these settings gave forces within 0.5% of those at 600 eV with the default cores.", "doubts": ["Some of these results are doubtful; see the notes after them."], "charge": {"at_the_core": 0, "in_the_perfect_crystal": 0}, "binding_energy_eV": {"r²SCAN": 4.07, "HSE06": 4.08, "dielectric-dependent r²SCAN hybrid": 4.19}, "by_charge": {"+2": {"r²SCAN at the core": "4 Si at 2.21–2.34 Å, 0.0 μB, but not stable while the clean core is neutral, so the core itself may hold these carriers", "r²SCAN in the perfect crystal": "leaves holes in a band"}, "+1": {"r²SCAN at the core": "4 Si at 2.21–2.31 Å, 1.0 μB, but not stable while the clean core is neutral, so the core itself may hold these carriers", "r²SCAN in the perfect crystal": "4 Si at 2.16–2.21 Å, 1.0 μB"}, "0": {"r²SCAN at the core": "4 Si at 2.22–2.36 Å, 0.0 μB", "r²SCAN in the perfect crystal": "4 Si at 2.15 Å, 0.0 μB", "binding_eV": {"r²SCAN": 4.07, "HSE06": 4.08}}, "−1": {"r²SCAN at the core": "4 Si at 2.22–2.34 Å, 1.0 μB, but not stable while the clean core is neutral, so the core itself may hold these carriers", "r²SCAN in the perfect crystal": "not calculated"}, "−2": {"r²SCAN at the core": "4 Si at 2.22–2.33 Å, 0.0 μB, but not stable while the clean core is neutral, so the core itself may hold these carriers", "r²SCAN in the perfect crystal": "leaves electrons in a band"}}, "charge_levels": {"about": "Transitions between the charges that count, in eV above the perfect crystal's valence edge, so with no shallow, hydrogen-like ones. HSE06 has only the charges that r²SCAN makes stable, or nearly so, in or near its gap, at the core or in the crystal. The core's are given only within the window in which the clean core stays neutral, as judged by the clean array's bands and by opening a bond to trap two carriers.", "r²SCAN": {"crystal's_gap": 2.61, "in_the_perfect_crystal": {"+1/0": 0.07}, "window": [0.57, 1.74], "at_the_core": "none found", "binding_eV_with_the_Fermi_level_at_the_window's_ends": [4.07, 4.07]}, "HSE06": {"crystal's_gap": 3.14, "in_the_perfect_crystal": {"+1/0": 0.28}, "window": [0.59, 2.27], "at_the_core": "none found", "binding_eV_with_the_Fermi_level_at_the_window's_ends": [4.08, 4.08]}}, "structures_in_r²SCAN": {"about": "Of the main states. Atoms are given in Å from the guest, with z along the line, and at the core y normal to (0001). The crystal's nearest neighbours are 1.89 Å apart. A Löwdin charge depends on its basis, and suits only a comparison of the two places.", "clean_core": {"period_ang": 3.08, "in_6.16_ang_of_line": {"rings_of_3_4_5_or_7_atoms": {"5": 6, "7": 10}, "atoms_without_their_four_usual_neighbours": {"Si bonded to 3 C and 1 Si": 8}}, "shortest_and_longest_bonds_ang": {"Si–C": [1.82, 2.07], "Si–Si": [2.26, 2.51]}, "least_and_greatest_bond_angle_deg": [85, 136]}, "at_the_core": {"ang_from_the_core's_middle": 2.6, "side": "away from the extra half-plane (stretched)", "clean_site's_Voronoi_volume_percent_over_the_crystal's": 19.3, "clean_site's_neighbours": {"Si": 4}, "electron's_potential_energy_at_the_clean_site_over_the_far_atoms'_eV": -0.68, "nearest_atoms": "4 Si at 2.22–2.36 Å", "ang_off_its_site": 0.25, "host_atoms_that_moved_over_0.3_bonds": 1, "Lowdin_charge_e": -0.15, "moment_added_to_the_cell_muB": 0.0, "atoms": ["Si 0.00 0.00 0.00", "Si -0.85 0.96 -1.82", "Si -0.70 1.11 1.82", "Si 0.28 -2.28 -0.03", "Si 2.24 0.73 -0.05", "C 0.34 0.07 3.10", "C 0.18 0.05 -3.21", "C 1.28 -2.70 1.52", "C -0.51 2.89 -1.64", "C 1.26 -2.69 -1.60", "C -0.43 3.00 1.50"]}, "in_the_perfect_crystal": {"nearest_atoms": "4 Si at 2.15 Å", "ang_off_its_site": 0.02, "host_atoms_that_moved_over_0.3_bonds": 0, "Lowdin_charge_e": -0.21, "moment_added_to_the_cell_muB": 0.0, "relaxation_volume_from_the_cell's_pressure_ang3": 15.7, "atoms": ["Si 0.00 0.00 0.00", "Si -1.02 0.74 1.74", "Si -1.02 0.74 -1.74", "Si 0.00 -2.15 0.00", "Si 2.02 0.74 0.00", "C 0.91 -2.56 1.58", "C 0.91 -2.56 -1.58", "C 0.00 0.02 -3.15", "C 0.00 0.02 3.15", "C -1.83 -2.56 0.00", "Si 0.00 3.16 0.00", "C 2.74 0.02 1.58", "C 2.74 0.02 -1.58", "C -2.74 0.02 -1.58", "C -2.74 0.02 1.58", "C 1.82 2.61 0.00", "C -0.92 2.61 1.58", "C -0.92 2.61 -1.58"]}}, "notes_on_the_results": {"doubts": ["With the guest replaced by C again, the dislocation relaxed up to 0.34 eV below the clean cell in r²SCAN. In every method such a fall is taken off the binding of each state whose core has changed in that way, which for the main one is 0.34 eV in r²SCAN, 0.34 eV in HSE06 and 0.41 eV in the dielectric-dependent r²SCAN hybrid. A state that is only about halfway there is unsure by the whole fall, and a level includes any difference between its two charges' falls.", "Atoms over two bonds from the defect moved by up to 1.4 Å, so the core has shifted or been rebuilt, and the value holds for one defect in each 12 Å of line."]}, "run_times": ["r²SCAN relaxation of the host alone in the dipole's cell, with a search for lower electronic states, in our DFT code (720 atoms): 504 s on 16 vCPUs (AMD EPYC).", "a search of a defect's sites and shapes, with the learned potential PET-MAD, 2 runs (720 to 768 atoms): 347 to 525 s each on 16 vCPUs (AMD EPYC).", "r²SCAN relaxation of the defect in the dipole's cell, with a search for lower electronic states, in our DFT code, 20 runs (720 atoms): 25 to 77 s each on one H100.", "relaxations with a learned potential, and not DFT, 9 runs (720 to 768 atoms): 6 to 14 s each on one shared H100.", "r²SCAN relaxation of the host after the guest has left, in the dipole's cell, with a search for lower electronic states, in our DFT code, 3 runs (720 atoms): 26 to 28 s each on one H100.", "HSE06 single point of the defect in the dipole's cell, with a search for lower electronic states, in our DFT code, 4 runs (720 atoms): 42 to 48 s each on one H100.", "HSE06 single point of the host alone in the dipole's cell, with a search for lower electronic states, in our DFT code (720 atoms): 39 s on one H200.", "HSE06 single point of the host after the guest has left, in the dipole's cell, with a search for lower electronic states, in our DFT code (720 atoms): 42 s on one H100.", "r²SCAN relaxation of carriers that the clean core traps, in the dipole's cell, with a search for lower electronic states, in our DFT code, 2 runs (720 atoms): 547 to 781 s each on 16 vCPUs (AMD EPYC).", "HSE06 single point of carriers that the clean core traps, in the dipole's cell, with a search for lower electronic states, in our DFT code (720 atoms): 39 s on one H200.", "dielectric-dependent r²SCAN hybrid single point of the defect in the dipole's cell, with a search for lower electronic states, in our DFT code (720 atoms): 62 s on one H100.", "dielectric-dependent r²SCAN hybrid single point of the host alone in the dipole's cell, with a search for lower electronic states, in our DFT code (720 atoms): 57 s on one H200.", "dielectric-dependent r²SCAN hybrid single point of the host after the guest has left, in the dipole's cell, with a search for lower electronic states, in our DFT code (720 atoms): 59 s on one H100.", "r²SCAN relaxation of the host alone in the perfect supercell, with a search for lower electronic states, in our DFT code (768 atoms): 617 s on 16 vCPUs (AMD EPYC).", "r²SCAN relaxation of the defect in the perfect supercell, with a search for lower electronic states, in our DFT code, 10 runs (768 atoms): 24 to 94 s each on one H100.", "HSE06 single point of the defect in the perfect supercell, with a search for lower electronic states, in our DFT code, 2 runs (768 atoms): 47 to 58 s each on one H100.", "HSE06 single point of the host alone in the perfect supercell, with a search for lower electronic states, in our DFT code (768 atoms): 44 s on one H200.", "dielectric-dependent r²SCAN hybrid single point of the defect in the perfect supercell, with a search for lower electronic states, in our DFT code (768 atoms): 66 s on one H100.", "dielectric-dependent r²SCAN hybrid single point of the host alone in the perfect supercell, with a search for lower electronic states, in our DFT code (768 atoms): 69 s on one H200."]}